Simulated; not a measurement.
{"formula": "SmAg2In", "space_group": "Fm-3m", "property": "orbital make-up of the electronic states", "method": {"name": "r²SCAN, with Löwdin's projections of the states", "program": "our DFT code", "known_error": "In our tests on 61 crystals, our DFT code and VASP agreed within 0.05 eV on a centre and 1 point on a share nine times in ten, but another choice of orbitals often changes a share by 10 to 60% of itself, and typically moves a centre by 0.1 eV, or by 0.3 for an early metal's d and 0.7 for a metal's p."}, "notes": ["Our DFT code projects the states on free atoms' orbitals, made orthogonal by Löwdin's method, and our own script averages over energy, so counts and shares are approximate.", "A shell's centre is the mean energy of the middle 80% of its filled states, over all its element's atoms, and its marks are the means around their 10% and 90% points. Its count includes its share of the bonds, so a formally empty shell has one too.", "Energies are from the Fermi level, and states are counted down to −12 eV, or −17 for Sm 5d, In 5s and In 5p. A shell may have gaps between its marks, so its centre is a mean and needn't be a level. Weight in a distant band can pull a mark far out, and the centre too.", "Densities of states are of both spins, and are converged to about 5%, except beside narrow peaks and in dips. Those at the Fermi level are averaged over about 0.1 eV, so beside a steep edge they take in its tail.", "The rest of the states lies in shells that aren't named, such as most elements' outer s, or in no orbital, as between the atoms. Most metals' empty p shells aren't projected on, so their neighbours' counts and shares take in part of that weight.", "The d shell of Sm is wide enough to take in part of the neighbours' states, so its weight in the filled states and at the Fermi level can be too high.", "These states are calculated without spin–orbit coupling, which would split In 5p.", "The remaining notes are on the crystal's structure and ground state.", "Sm is calculated as trivalent, with its 4f electrons held in the core, so their moment and levels are left out. Its PAW file is pslibrary's, regenerated with an added f projector that was set by agreement with VASP."], "values": {"filled_shells": {"Sm 5d": {"electrons_per_atom": 2.4, "centre_eV": -2.22, "lower_mark_eV": -5.9, "upper_mark_eV": -0.3}, "Ag 4d": {"electrons_per_atom": 9.7, "centre_eV": -5.07, "lower_mark_eV": -5.6, "upper_mark_eV": -4.4}, "In 5s": {"electrons_per_atom": 1.2, "centre_eV": -5.81, "lower_mark_eV": -7.3, "upper_mark_eV": -2.2}, "In 5p": {"electrons_per_atom": 2.6, "centre_eV": -2.23, "lower_mark_eV": -5.4, "upper_mark_eV": -0.4}}, "states_at_the_fermi_level_per_eV_per_atom": 0.32, "mean_states_per_eV_per_atom_in_ranges_from_the_fermi_level": {"−1.5 to 0 eV": 0.49, "−0.3 to 0 eV": 0.39, "0 to 0.3 eV": 0.26, "0 to 1.5 eV": 0.27}, "shares_at_the_fermi_level_percent": {"Sm 5d": 54, "In 5p": 27, "Ag 4d": 7, "In 5s": 1, "the rest": 11}, "states_at_the_fermi_level_per_eV_per_atom_of_its_element": {"Sm 5d": 0.69, "Ag 4d": 0.043, "In 5s": 0.016, "In 5p": 0.35}}, "structure": {"cell": {"a": 7.023}, "sites": [["Sm", "4a", 0, 0, 0], ["Ag", "8c", 0.25, 0.25, 0.25], ["In", "4b", 0.5, 0.5, 0.5]], "relaxed_in": "r²SCAN", "starting_structure": "a measured one from the Crystallography Open Database"}, "ground_state": {"method": "r²SCAN", "program": "our DFT code", "energy_above_hull_meV_per_atom": 0, "magnetic_order_without_4f_moments": "none"}, "notes_on_the_results": {"notes": ["Within 1.5 eV of the Fermi level the density of states, per eV and atom and averaged over about 0.1 eV, is highest (0.75) at −0.55 eV. It stays above half of that from −1.03 to −0.12 eV. Within 1.5 eV of the Fermi level it is lowest (0.20) at +0.55 eV."]}, "run_times": {"this_property": ["Our DFT code, r²SCAN single point with density of states (4 atoms, 9×9×9 k-mesh, 16×16×16 k-mesh for the density of states): 10 s on 4 vCPUs (AMD EPYC)."]}}